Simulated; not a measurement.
{"formula": "Cs4RbCl5", "space_group": "Immm", "property": "spin–orbit splittings at the band edges", "method": {"name": "r²SCAN with spin–orbit coupling", "program": "dft", "known_error": "In our tests on 11 semiconductors with no atom heavier than tellurium, r²SCAN's split-off energies were typically 5% under the measured ones (in Carrier and Wei, arXiv:cond-mat/0403409), while its gaps are usually too narrow, and its spin splittings have had only one test against measurement (Sakano et al., arXiv:1205.3005)."}, "notes": ["The bands, and so the gap, were made self-consistent with spin–orbit coupling, with no atom moved.", "The crystal has an inversion, which with time reversal keeps every level twofold, so no band's spins are split.", "Coordinates of k are in the reciprocal axes of the conventional cell.", "The remaining notes are on the crystal's structure and ground state.", "The gap of a halide in r²SCAN+rVV10 is typically 25 to 35% too narrow, by our tests."], "structure": {"cell": {"a": 4.826, "b": 6.858, "c": 24.282}, "sites": [["Cs", "4i", 0, 0, 0.1962], ["Cs", "4i", 0, 0, 0.4002], ["Rb", "2a", 0, 0, 0], ["Cl", "2d", 0.5, 0, 0.5], ["Cl", "4j", 0.5, 0, 0.0928], ["Cl", "4j", 0.5, 0, 0.2977]], "relaxed_in": "r²SCAN+rVV10", "starting_structure": "a calculated one from the Alexandria database"}, "values": {"r²SCAN_gap_without_the_coupling_eV": 5.55, "r²SCAN_gap_with_the_coupling_eV": 5.49, "valence_top_at": "zone-boundary point k = (0.5, 0, 0.5)", "conduction_bottom_at": "Γ", "valence_spin_splitting_meV": 0, "valence_spin_splitting_coefficient_α_eV_Å": 0, "conduction_spin_splitting_meV": 0, "conduction_spin_splitting_coefficient_α_eV_Å": 0}, "ground_state": {"method": "r²SCAN+rVV10", "program": "dft", "energy_above_hull_meV_per_atom": 36, "magnetic_order": "none"}, "notes_on_the_results": {"notes": ["Without the coupling, neither edge is a threefold level that lies clear of the other bands, so no split-off energy is given."]}, "run_times": {"this_property": ["r²SCAN single point, 2 runs (10 atoms): 12 s (25 k-points) and 22 s (96 k-points) on 4 vCPUs (Intel Xeon).", "r²SCAN single point with band energies (10 atoms, 25 k-points, bands at 59 k-points): 5 s on 16 vCPUs (AMD EPYC).", "r²SCAN single point with band energies (10 atoms, 25 k-points, bands at 25 k-points): 16 s on 4 vCPUs (Intel Xeon).", "r²SCAN+SOC single point with band energies (10 atoms, 25 k-points, with a search for the band edges over many further k-points): 11 s on 16 vCPUs (Intel Xeon).", "Together these used 7.6 vCPU-minutes."]}}